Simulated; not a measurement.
{"formula": "La3Sc5O12", "space_group": "Ia-3d", "property": "electronic permittivity and Born charges", "method": {"name": "HSE06 perturbation theory, with the ions held, on the structure from r²SCAN", "program": "dft", "known_error": "In our tests of HSE06 on 19 crystals without moments, the electronic permittivity was typically 2% from the measured one, and at worst 35% too low."}, "notes": ["The indices and the reflectance, at normal incidence, hold well below the gap and above the vibrations, and the polarisability is by Clausius and Mossotti's relation.", "Tensors have x along a and y in the plane of a and b, and a Born tensor is that of the atom at its site's listed position, with a row for each direction of the field. An element's sites are numbered in the structure's order.", "The structure's stability wasn't tested in HSE06.", "The remaining notes are on the crystal's structure and ground state.", "The gap in r²SCAN is typically 20 to 30% too narrow, by our tests."], "structure": {"cell": {"a": 13.16}, "sites": [["La", "24c", 0.125, 0, 0.25], ["Sc", "16a", 0, 0, 0], ["Sc", "24d", 0.375, 0, 0.25], ["O", "96h", 0.0269, 0.0541, 0.6503]], "relaxed_in": "r²SCAN", "starting_structure": "a calculated one from the Alexandria database"}, "values": {"electronic_permittivity": 3.84, "refractive_index": 1.96, "principal_refractive_indices": [1.958, 1.958, 1.958], "birefringence": 0.0, "reflectance_below_the_gap": 0.105, "electronic_polarisability_Å3_per_formula_unit": 33.0, "electronic_permittivity_tensor": [[3.84, 0, 0], [0, 3.84, 0], [0, 0, 3.84]], "born_charges_e": [{"site": "La", "mean": 4.02, "tensor": [[4.23, 0, 0], [0, 3.91, -0.11], [0, -0.11, 3.91]]}, {"site": "Sc1", "mean": 3.82, "tensor": [[3.82, 0.08, 0.3], [0.3, 3.82, 0.08], [0.08, 0.3, 3.82]]}, {"site": "Sc2", "mean": 3.31, "tensor": [[3.99, 0, 0], [0, 2.97, -0.06], [0, 0.06, 2.97]]}, {"site": "O", "mean": -2.47, "tensor": [[-2.41, 0.11, -0.33], [0.1, -2.17, 0.19], [-0.3, 0.17, -2.82]]}]}, "ground_state": {"method": "r²SCAN", "program": "dft", "energy_above_hull_meV_per_atom": 81, "magnetic_order": "none"}, "run_times": {"this_property": ["HSE06 single point (80 atoms, 2×2×2 k-mesh): 2.0 min on 16 vCPUs (Intel Xeon).", "HSE06 DFPT permittivity and Born charges with their ground state (80 atoms, 2×2×2 k-mesh, further k-points of its own for the field's response): 5.5 min on 32 vCPUs (Intel Xeon).", "Together these used 3.4 vCPU-hours."]}}